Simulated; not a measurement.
{"formula": "RbC4N5", "space_group": "P2_1/c", "property": "point defect", "of": {"defect": "O on N's site", "site": ["N", "4e", 0.4297, 0.2182, 0.7711]}, "method": {"name": "HSE06 supercell at one k-point, with the atoms held where r²SCAN left them after a search in PBEsol, and corrected for its size", "program": "VASP 6.6.1, with our DFT code for the band gap and the permittivities, and pydefect 0.10.1 for the correction"}, "notes": ["Only the nearest neighbours are listed, so longer bonds may be left out.", "The remaining notes are on the crystal's structure and ground state.", "The gap in r²SCAN is typically 20 to 30% too narrow, by our tests."], "caution": "Some of these results are doubtful; see the notes after them.", "structure": {"cell": {"a": 9.424, "b": 10.64, "c": 7.069, "beta": 102.88}, "sites": [["Rb", "4e", 0.1806, 0.1486, 0.4316], ["C", "4e", 0.1922, 0.5445, 0.4852], ["C", "4e", 0.1938, 0.6764, 0.4755], ["C", "4e", 0.3075, 0.7396, 0.0478], ["C", "4e", 0.4516, 0.7367, 0.6467], ["N", "4e", 0.0765, 0.7458, 0.3923], ["N", "4e", 0.1169, 0.6346, 0.9139], ["N", "4e", 0.192, 0.064, 0.9955], ["N", "4e", 0.2548, 0.6224, 0.0066], ["N", "4e", 0.4297, 0.2182, 0.7711]], "relaxed_in": "r²SCAN", "starting_structure": "a measured one from the Crystallography Open Database"}, "values": {"host_band_gap_eV": 4.99, "stable_charges": [1, 0, -1], "transition_levels": [{"charges": "+1/0", "above_valence_band_eV": 2.54, "below_conduction_band_eV": 2.45}, {"charges": "0/-1", "above_valence_band_eV": 3.69, "below_conduction_band_eV": 1.3}]}, "ground_state": {"method": "r²SCAN", "program": "our DFT code", "energy_above_hull_meV_per_atom": 294, "magnetic_order": "none"}, "notes_on_the_results": {"notes": ["Charges from +1 to −1 were calculated, in a supercell of 80 atoms whose images lie 10.4 Å apart. There, at one mean-value k-point, away from Γ, VASP relaxed 13 defect structures with PBEsol, and then, with r²SCAN, the best at each charge that the defect held. A relaxation stops, often at its first step in the second functional, once it is predicted to gain under 4 meV more in the first or 8 meV in the second, and that gain is counted. One that runs out of steps may have up to 50 meV left. The size correction (after Kumagai and Oba) uses a static permittivity of 3.8 to 4.1 by axis. Of three sites it is on the one that is lowest at a charge of +1, by 0.46 and 1.03 eV in PBEsol. Its other charges were started only there, and on another site its levels may differ. Of the five sites that N has, only three were calculated.", "VASP then ran HSE06 on three of the defect's structures and on the perfect cell, with the atoms held. Those are the states that were stable in r²SCAN or might become so, and the hybrid hasn't tested any other charge. The valence-band top is the perfect cell's highest level, moved by r²SCAN's step from its k-point to the true top, and the gap of 5.0 eV is HSE06's by our DFT code.", "As the Fermi level rises through the gap, the defect's charge goes from +1 to 0, then −1. (+1/0) lies 2.54 eV above the valence-band top and 2.45 eV below the conduction-band bottom. (0/−1) lies 3.69 eV above the valence-band top and 1.30 eV below the conduction-band bottom.", "Counting from the valence-band top, the study from r²SCAN's energies, in the same gap, has (+1/0) at 2.46 eV; (0/−1) at 3.85 eV.", "At a charge of +1, it has 1 C at 1.14 Å, where N had 1 C at 1.16 Å. At a charge of 0, with one unpaired electron and 75% of the atoms' spin on two C, one N and one O, it has 1 C at 1.18 Å, where N had 1 C at 1.16 Å. At a charge of −1, it has 1 C at 1.23 Å, where N had 1 C at 1.16 Å, and lies 0.3 Å off the site, and 2 C atoms have moved 0.9 to 1.1 Å off their sites.", "At a charge of +1, HSE06 leaves a force of 0.9 eV/Å, net of any in the perfect cell, on an atom, so that state might gain up to some tenths of an eV by relaxing.", "HSE06 often makes so wide a gap too narrow, by a few tenths of an eV or, in the widest, by over 2 eV, so levels may lie further from one edge or both than is given, and one just inside the true gap may be missed."], "on_the_method": {"known_error": "Twenty donors' levels were 0.13 eV from measured ones on average, but the eight deeper than 0.1 eV were 0.3 off and the worst 1.2."}}, "run_times": {"this_property": ["Our DFT code, r²SCAN single point (40 atoms, 20 k-points): 16 s on 4 vCPUs (Intel Xeon 6975P-C).", "Our DFT code, HSE06 single point with band energies (40 atoms, 12 k-points, bands at 1 k-point): 2.2 min on 32 vCPUs (AMD EPYC).", "Our DFT code, r²SCAN single point with band energies (40 atoms, 36 k-points, bands at 4 k-points): 7 s on 16 vCPUs (AMD EPYC).", "Our DFT code, r²SCAN DFPT Γ-point phonons, permittivity and Born charges with their ground state (40 atoms, 20 k-points, further k-points of its own for the field's response): 2.6 min on 16 vCPUs (AMD EPYC).", "pydefect, finite-size charge corrections, 14 runs: 2 to 4 s each on 4 vCPUs (AMD EPYC), summing to 41 s.", "Its runs, timed or not, include those on the perfect crystal, and the semilocal search for the defect's structures."]}}